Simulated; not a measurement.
{"material": "amorphous Ca₀.₇Ta₀.₃O₁.₄₅ on GaN", "family": "amorphous insulators on GaN and silicon carbide", "design": {"channel": "GaN", "host": "Ca", "guest": "Ta", "share": 0.3, "nitrogen": 0}, "what": "one periodic stack of amorphous Ca₀.₇Ta₀.₃O₁.₄₅ and GaN(0001), with two interfaces", "formula": "Ca32Ga120Ta14H18N120O76", "method": "Quenched from the melt with the learned potential PET-MAD, and partly relaxed in r²SCAN with the channel's inner planes held. The barriers use this stack's line-up, HSE06 edges for the channel, and dielectric-dependent PBE0 edges for the vibrating glass. The channel is two mirrored halves, whose backs are capped with hydrogen and face each other across a gap.", "check_against_measurements": {"summary": "Barriers for holes were compared with 18 photoemission values from three groups, mostly of simple oxides on GaN. A change of insulator within one group's values was 0.63 eV off, against 1.03 eV for predicting no change, but among the metal oxides alone it was hardly better than predicting no change. Barriers for electrons failed the same check (1.6 eV off, no better than no change), and oxynitrides, the interface's own dipole and the other properties are unchecked.", "properties": {"barrier for holes": {"bar": "missed, with an error in a change of 0.63 eV, where 0.5 was allowed and predicting no change gives 1.03", "least_change_taken_as_resolved": "0.65 eV"}}, "failed": {"barrier for electrons": "an error in a change of 1.63 eV, against a bar of 0.50 and 1.60 for predicting no change"}}, "known_limit": "Against 12 measured cases on GaN and SiC, ten of this method's conduction edges were within about 0.8 eV, as often high as low. MgO's was about 3 eV too low, and that of an oxide of Al and Ti 1.5 eV too high. So a change in the barrier for electrons between insulators was no better than predicting none.", "caveats": ["By our own rule, a cell is partly crystallised if its cations' strongest Bragg peak is over half a perfect crystal's. Glassy ones have 0.15 to 0.4 of it, and some lie between.", "The hybrid's gaps of these glasses can miss those of real films by about 2 eV either way. Silica's is 9.9 eV against a measured 8.9 (Afanas'ev and Stesmans, 2000), and MgO's barriers on GaN are 2.3 eV for holes and 0.1 for electrons, against a measured 1.2 and 2.8 (Supardan and colleagues, 2019)."], "quench_ps": 13.8, "partly_crystallised": false, "strongest_bragg_peak_of_the_cations": 0.253, "barriers_ev": {"electrons": 1.291, "holes": 1.486}, "r2scan_gap_at_one_k_point_ev": 2.181, "largest_force_left_ev_angstrom": 0.076, "structure_from_learned_potential": {"lattice_angstrom": [[9.567, 5.524, 0.0], [-9.567, 5.524, 0.0], [0.0, 0.0, 49.317]], "sites_fractional": [["Ga", 0.9912, 0.4936, 0.5671], ["Ga", 0.1726, 0.832, 0.5605], ["Ga", 0.9876, 0.9915, 0.569], ["Ga", 0.1685, 0.3373, 0.5721], ["Ga", 0.3409, 0.6653, 0.5727], ["Ga", 0.3155, 0.1551, 0.5706], ["Ga", 0.5033, 0.5014, 0.5725], ["Ga", 0.6696, 0.8345, 0.5622], ["Ga", 0.5067, 0.0059, 0.5724], ["Ga", 0.663, 0.3331, 0.567], ["Ga", 0.8381, 0.6621, 0.5695], ["Ga", 0.839, 0.1696, 0.5695], ["N", 0.1691, 0.6618, 0.557], ["N", 0.3394, 0.0008, 0.5557], ["N", 0.1553, 0.1632, 0.5567], ["N", 0.3379, 0.5014, 0.5572], ["N", 0.5007, 0.8357, 0.5573], ["N", 0.4885, 0.3271, 0.5574], ["N", 0.6722, 0.667, 0.5564], ["N", 0.8312, 0.0011, 0.5536], ["N", 0.6691, 0.1673, 0.5563], ["N", 0.8292, 0.498, 0.5537], ["N", 0.0032, 0.8307, 0.5554], ["N", 0.0046, 0.335, 0.5555], ["Ga", 0.1672, 0.6632, 0.516], ["Ga", 0.3371, 0.0034, 0.5158], ["Ga", 0.1653, 0.1673, 0.5172], ["Ga", 0.3338, 0.4995, 0.5177], ["Ga", 0.4979, 0.8337, 0.5166], ["Ga", 0.4976, 0.3329, 0.5173], ["Ga", 0.6666, 0.6643, 0.5161], ["Ga", 0.8344, 0.0018, 0.5149], ["Ga", 0.6675, 0.1665, 0.5168], ["Ga", 0.8327, 0.4996, 0.5153], ["Ga", 0.9983, 0.8331, 0.5155], ["Ga", 0.0013, 0.3327, 0.5165], ["N", 0.0, 0.5, 0.5033], ["N", 0.1667, 0.8333, 0.5033], ["N", 0.0, 0.0, 0.5033], ["N", 0.1667, 0.3333, 0.5033], ["N", 0.3333, 0.6667, 0.5033], ["N", 0.3333, 0.1667, 0.5033], ["N", 0.5, 0.5, 0.5033], ["N", 0.6667, 0.8333, 0.5033], ["N", 0.5, 0.0, 0.5033], ["N", 0.6667, 0.3333, 0.5033], ["N", 0.8333, 0.6667, 0.5033], ["N", 0.8333, 0.1667, 0.5033], ["Ga", 0.0, 0.5, 0.4636], ["Ga", 0.1667, 0.8333, 0.4636], ["Ga", 0.0, 0.0, 0.4636], ["Ga", 0.1667, 0.3333, 0.4636], ["Ga", 0.3333, 0.6667, 0.4636], ["Ga", 0.3333, 0.1667, 0.4636], ["Ga", 0.5, 0.5, 0.4636], ["Ga", 0.6667, 0.8333, 0.4636], ["Ga", 0.5, 0.0, 0.4636], ["Ga", 0.6667, 0.3333, 0.4636], ["Ga", 0.8333, 0.6667, 0.4636], ["Ga", 0.8333, 0.1667, 0.4636], ["N", 0.1667, 0.6667, 0.4506], ["N", 0.3333, 1.0, 0.4506], ["N", 0.1667, 0.1667, 0.4506], ["N", 0.3333, 0.5, 0.4506], ["N", 0.5, 0.8333, 0.4506], ["N", 0.5, 0.3333, 0.4506], ["N", 0.6667, 0.6667, 0.4506], ["N", 0.8333, 1.0, 0.4506], ["N", 0.6667, 0.1667, 0.4506], ["N", 0.8333, 0.5, 0.4506], ["N", 0.0, 0.8333, 0.4506], ["N", 1.0, 0.3333, 0.4506], ["Ga", 0.1667, 0.6667, 0.4109], ["Ga", 0.3333, 1.0, 0.4109], ["Ga", 0.1667, 0.1667, 0.4109], ["Ga", 0.3333, 0.5, 0.4109], ["Ga", 0.5, 0.8333, 0.4109], ["Ga", 0.5, 0.3333, 0.4109], ["Ga", 0.6667, 0.6667, 0.4109], ["Ga", 0.8333, 1.0, 0.4109], ["Ga", 0.6667, 0.1667, 0.4109], ["Ga", 0.8333, 0.5, 0.4109], ["Ga", 0.0, 0.8333, 0.4109], ["Ga", 1.0, 0.3333, 0.4109], ["N", 0.0, 0.5, 0.398], ["N", 0.1667, 0.8333, 0.398], ["N", 0.0, 0.0, 0.398], ["N", 0.1667, 0.3333, 0.398], ["N", 0.3333, 0.6667, 0.398], ["N", 0.3333, 0.1667, 0.398], ["N", 0.5, 0.5, 0.398], ["N", 0.6667, 0.8333, 0.398], ["N", 0.5, 0.0, 0.398], ["N", 0.6667, 0.3333, 0.398], ["N", 0.8333, 0.6667, 0.398], ["N", 0.8333, 0.1667, 0.398], ["Ga", 0.0, 0.5, 0.3583], ["Ga", 0.1667, 0.8333, 0.3583], ["Ga", 0.0, 0.0, 0.3583], ["Ga", 0.1667, 0.3333, 0.3583], ["Ga", 0.3333, 0.6667, 0.3583], ["Ga", 0.3333, 0.1667, 0.3583], ["Ga", 0.5, 0.5, 0.3583], ["Ga", 0.6667, 0.8333, 0.3583], ["Ga", 0.5, 0.0, 0.3583], ["Ga", 0.6667, 0.3333, 0.3583], ["Ga", 0.8333, 0.6667, 0.3583], ["Ga", 0.8333, 0.1667, 0.3583], ["N", 0.1667, 0.6667, 0.3453], ["N", 0.3333, 1.0, 0.3453], ["N", 0.1667, 0.1667, 0.3453], ["N", 0.3333, 0.5, 0.3453], ["N", 0.5, 0.8333, 0.3453], ["N", 0.5, 0.3333, 0.3453], ["N", 0.6667, 0.6667, 0.3453], ["N", 0.8333, 1.0, 0.3453], ["N", 0.6667, 0.1667, 0.3453], ["N", 0.8333, 0.5, 0.3453], ["N", 0.0, 0.8333, 0.3453], ["N", 1.0, 0.3333, 0.3453], ["H", 0.3333, 1.0, 0.3246], ["H", 0.1667, 0.1667, 0.3246], ["H", 0.3333, 0.5, 0.3246], ["H", 0.5, 0.8333, 0.3246], ["H", 0.6667, 0.6667, 0.3246], ["H", 0.6667, 0.1667, 0.3246], ["H", 0.8333, 0.5, 0.3246], ["H", 0.0, 0.8333, 0.3246], ["H", 1.0, 0.3333, 0.3246], ["Ga", 0.0054, 0.504, 0.9973], ["Ga", 0.1629, 0.8337, 0.9983], ["Ga", 0.9972, 0.0008, 0.9988], ["Ga", 0.1655, 0.3315, 0.007], ["Ga", 0.3405, 0.6691, 0.997], ["Ga", 0.3315, 0.1748, 0.9999], ["Ga", 0.5056, 0.4998, 0.997], ["Ga", 0.6711, 0.8337, 0.9992], ["Ga", 0.4921, 0.9997, 0.9976], ["Ga", 0.6636, 0.3304, 0.0019], ["Ga", 0.829, 0.6569, 0.0004], ["Ga", 0.8284, 0.1687, 0.0022], ["N", 0.1729, 0.6709, 0.0118], ["N", 0.3272, 0.0028, 0.0124], ["N", 0.1596, 0.1625, 0.0145], ["N", 0.3363, 0.4988, 0.0116], ["N", 0.5039, 0.8371, 0.0117], ["N", 0.4999, 0.3366, 0.0138], ["N", 0.6655, 0.6649, 0.0127], ["N", 0.8336, 0.0033, 0.0132], ["N", 0.6604, 0.1627, 0.0136], ["N", 0.8364, 0.4951, 0.0134], ["N", 0.9937, 0.8312, 0.0119], ["N", 0.9988, 0.3343, 0.0132], ["Ga", 0.168, 0.6677, 0.0514], ["Ga", 0.3326, 1.0, 0.0518], ["Ga", 0.1658, 0.1642, 0.0537], ["Ga", 0.3365, 0.5025, 0.0524], ["Ga", 0.5008, 0.8345, 0.0515], ["Ga", 0.4997, 0.3342, 0.0527], ["Ga", 0.6664, 0.6663, 0.0522], ["Ga", 0.8335, 0.9998, 0.0525], ["Ga", 0.6645, 0.1653, 0.0528], ["Ga", 0.8344, 0.4995, 0.0526], ["Ga", 0.9996, 0.8331, 0.0519], ["Ga", 0.9984, 0.3342, 0.0533], ["N", 0.0, 0.5, 0.0656], ["N", 0.1667, 0.8333, 0.0656], ["N", 0.0, 0.0, 0.0656], ["N", 0.1667, 0.3333, 0.0656], ["N", 0.3333, 0.6667, 0.0656], ["N", 0.3333, 0.1667, 0.0656], ["N", 0.5, 0.5, 0.0656], ["N", 0.6667, 0.8333, 0.0656], ["N", 0.5, 0.0, 0.0656], ["N", 0.6667, 0.3333, 0.0656], ["N", 0.8333, 0.6667, 0.0656], ["N", 0.8333, 0.1667, 0.0656], ["Ga", 0.0, 0.5, 0.1053], ["Ga", 0.1667, 0.8333, 0.1053], ["Ga", 0.0, 0.0, 0.1053], ["Ga", 0.1667, 0.3333, 0.1053], ["Ga", 0.3333, 0.6667, 0.1053], ["Ga", 0.3333, 0.1667, 0.1053], ["Ga", 0.5, 0.5, 0.1053], ["Ga", 0.6667, 0.8333, 0.1053], ["Ga", 0.5, 0.0, 0.1053], ["Ga", 0.6667, 0.3333, 0.1053], ["Ga", 0.8333, 0.6667, 0.1053], ["Ga", 0.8333, 0.1667, 0.1053], ["N", 0.1667, 0.6667, 0.1183], ["N", 0.3333, 1.0, 0.1183], ["N", 0.1667, 0.1667, 0.1183], ["N", 0.3333, 0.5, 0.1183], ["N", 0.5, 0.8333, 0.1183], ["N", 0.5, 0.3333, 0.1183], ["N", 0.6667, 0.6667, 0.1183], ["N", 0.8333, 1.0, 0.1183], ["N", 0.6667, 0.1667, 0.1183], ["N", 0.8333, 0.5, 0.1183], ["N", 0.0, 0.8333, 0.1183], ["N", 1.0, 0.3333, 0.1183], ["Ga", 0.1667, 0.6667, 0.158], ["Ga", 0.3333, 1.0, 0.158], ["Ga", 0.1667, 0.1667, 0.158], ["Ga", 0.3333, 0.5, 0.158], ["Ga", 0.5, 0.8333, 0.158], ["Ga", 0.5, 0.3333, 0.158], ["Ga", 0.6667, 0.6667, 0.158], ["Ga", 0.8333, 1.0, 0.158], ["Ga", 0.6667, 0.1667, 0.158], ["Ga", 0.8333, 0.5, 0.158], ["Ga", 0.0, 0.8333, 0.158], ["Ga", 1.0, 0.3333, 0.158], ["N", 0.0, 0.5, 0.171], ["N", 0.1667, 0.8333, 0.171], ["N", 0.0, 0.0, 0.171], ["N", 0.1667, 0.3333, 0.171], ["N", 0.3333, 0.6667, 0.171], ["N", 0.3333, 0.1667, 0.171], ["N", 0.5, 0.5, 0.171], ["N", 0.6667, 0.8333, 0.171], ["N", 0.5, 0.0, 0.171], ["N", 0.6667, 0.3333, 0.171], ["N", 0.8333, 0.6667, 0.171], ["N", 0.8333, 0.1667, 0.171], ["Ga", 0.0, 0.5, 0.2107], ["Ga", 0.1667, 0.8333, 0.2107], ["Ga", 0.0, 0.0, 0.2107], ["Ga", 0.1667, 0.3333, 0.2107], ["Ga", 0.3333, 0.6667, 0.2107], ["Ga", 0.3333, 0.1667, 0.2107], ["Ga", 0.5, 0.5, 0.2107], ["Ga", 0.6667, 0.8333, 0.2107], ["Ga", 0.5, 0.0, 0.2107], ["Ga", 0.6667, 0.3333, 0.2107], ["Ga", 0.8333, 0.6667, 0.2107], ["Ga", 0.8333, 0.1667, 0.2107], ["N", 0.1667, 0.6667, 0.2236], ["N", 0.3333, 1.0, 0.2236], ["N", 0.1667, 0.1667, 0.2236], ["N", 0.3333, 0.5, 0.2236], ["N", 0.5, 0.8333, 0.2236], ["N", 0.5, 0.3333, 0.2236], ["N", 0.6667, 0.6667, 0.2236], ["N", 0.8333, 1.0, 0.2236], ["N", 0.6667, 0.1667, 0.2236], ["N", 0.8333, 0.5, 0.2236], ["N", 0.0, 0.8333, 0.2236], ["N", 1.0, 0.3333, 0.2236], ["H", 0.3333, 1.0, 0.2443], ["H", 0.1667, 0.1667, 0.2443], ["H", 0.3333, 0.5, 0.2443], ["H", 0.5, 0.8333, 0.2443], ["H", 0.6667, 0.6667, 0.2443], ["H", 0.6667, 0.1667, 0.2443], ["H", 0.8333, 0.5, 0.2443], ["H", 0.0, 0.8333, 0.2443], ["H", 1.0, 0.3333, 0.2443], ["O", 0.6775, 0.2907, 0.6514], ["Ta", 0.5191, 0.5586, 0.772], ["O", 0.9118, 0.4194, 0.7069], ["Ca", 0.0386, 0.1315, 0.6264], ["O", 0.4251, 0.2097, 0.8583], ["O", 0.4709, 0.8369, 0.8084], ["Ta", 0.0168, 0.556, 0.7331], ["Ca", 0.6249, 0.146, 0.9339], ["O", 0.8659, 0.1539, 0.6046], ["Ca", 0.3975, 0.8475, 0.6394], ["Ta", 0.0514, 0.0468, 0.7937], ["O", 0.767, 0.3912, 0.9186], ["Ca", 0.8433, 0.629, 0.7984], ["Ca", 0.1507, 0.2507, 0.7485], ["O", 0.9921, 0.0171, 0.9608], ["O", 0.584, 0.4319, 0.7855], ["O", 0.0287, 0.213, 0.7889], ["Ca", 0.0437, 0.5589, 0.8466], ["Ta", 0.7613, 0.6592, 0.8755], ["Ca", 0.4889, 0.6858, 0.8401], ["O", 0.5418, 0.5412, 0.6083], ["O", 0.8309, 0.4388, 0.8209], ["O", 0.5064, 0.3359, 0.9161], ["Ca", 0.4582, 0.2475, 0.7603], ["O", 0.0248, 0.8615, 0.7938], ["Ca", 0.9423, 0.8059, 0.9414], ["O", 0.0241, 0.9034, 0.8971], ["O", 0.5216, 0.2535, 0.7139], ["O", 0.9778, 0.005, 0.7546], ["Ta", 0.6785, 0.4642, 0.94], ["O", 0.5131, 0.0253, 0.6094], ["Ca", 0.28, 0.0383, 0.8305], ["O", 0.198, 0.4871, 0.9177], ["Ca", 0.7238, 0.115, 0.6361], ["O", 0.0628, 0.7326, 0.7209], ["O", 0.0375, 0.9512, 0.6603], ["O", 0.2336, 0.1281, 0.7797], ["O", 0.9295, 0.1741, 0.6634], ["O", 0.1868, 0.3528, 0.6092], ["O", 0.9208, 0.9242, 0.6029], ["O", 0.0582, 0.2719, 0.7111], ["O", 0.9417, 0.4335, 0.6545], ["O", 0.1937, 0.8363, 0.8503], ["O", 0.7261, 0.8465, 0.9631], ["O", 0.8123, 0.1697, 0.9636], ["Ta", 0.1303, 0.8166, 0.8858], ["Ca", 0.7293, 0.8886, 0.7527], ["Ca", 0.1902, 0.3598, 0.822], ["O", 0.9534, 0.4706, 0.6033], ["Ta", 0.8376, 0.0391, 0.9437], ["O", 0.9539, 0.1622, 0.9168], ["Ta", 0.2566, 0.4809, 0.8825], ["O", 0.4251, 0.7817, 0.6892], ["Ca", 0.375, 0.4692, 0.6385], ["O", 0.2071, 0.0777, 0.714], ["O", 0.9099, 0.52, 0.7633], ["O", 0.4648, 0.0102, 0.9616], ["O", 0.3678, 0.4365, 0.8527], ["O", 0.7855, 0.5739, 0.6548], ["O", 0.196, 0.4616, 0.6694], ["O", 0.6297, 0.4801, 0.8635], ["Ca", 0.9765, 0.037, 0.6957], ["Ca", 0.709, 0.4146, 0.6879], ["O", 0.0852, 0.3559, 0.8639], ["O", 0.5346, 0.5107, 0.9594], ["Ca", 0.3205, 0.3824, 0.9393], ["O", 0.0378, 0.5036, 0.9619], ["O", 0.496, 0.6844, 0.7473], ["O", 0.639, 0.3185, 0.9649], ["O", 0.2573, 0.0936, 0.6054], ["Ca", 0.6067, 0.3378, 0.827], ["O", 0.0597, 0.6361, 0.899], ["Ta", 0.3661, 0.1647, 0.6912], ["O", 0.7042, 0.7076, 0.7788], ["Ta", 0.0118, 0.3473, 0.6806], ["O", 0.6786, 0.9645, 0.9218], ["O", 0.6701, 0.0513, 0.7686], ["O", 0.8603, 0.6453, 0.606], ["Ta", 0.4359, 0.3511, 0.8811], ["O", 0.7439, 0.6488, 0.9144], ["O", 0.4468, 0.534, 0.8996], ["Ca", 0.038, 0.1161, 0.879], ["O", 0.3788, 0.2898, 0.6649], ["O", 0.5401, 0.6109, 0.6779], ["O", 0.1737, 0.5446, 0.7411], ["O", 0.0999, 0.0956, 0.8312], ["O", 0.7033, 0.7702, 0.8594], ["Ca", 0.9676, 0.3882, 0.9243], ["O", 0.9178, 0.6851, 0.8575], ["Ca", 0.1407, 0.5435, 0.6281], ["Ca", 0.2875, 0.6592, 0.7819], ["Ta", 0.8117, 0.4619, 0.6289], ["O", 0.3764, 0.6666, 0.9612], ["O", 0.4006, 0.548, 0.7995], ["O", 0.4896, 0.1303, 0.8023], ["Ta", 0.5012, 0.9827, 0.7861], ["O", 0.3435, 0.9011, 0.7638], ["O", 0.8161, 0.6079, 0.9637], ["Ca", 0.9142, 0.3494, 0.7924], ["O", 0.7457, 0.8967, 0.7066], ["O", 0.6624, 0.3523, 0.6037], ["O", 0.6416, 0.8769, 0.648], ["O", 0.297, 0.6419, 0.8643], ["O", 0.3697, 0.0289, 0.6699], ["Ca", 0.7343, 0.721, 0.6286], ["O", 0.1404, 0.8336, 0.9613], ["O", 0.3508, 0.675, 0.6093], ["O", 0.1194, 0.5088, 0.8075], ["O", 0.1686, 0.7541, 0.6415], ["O", 0.3914, 0.4059, 0.7459], ["O", 0.2879, 0.9078, 0.9072], ["Ca", 0.0761, 0.8687, 0.6207], ["Ca", 0.3507, 0.5501, 0.7129], ["Ca", 0.1384, 0.8375, 0.679], ["O", 0.304, 0.2138, 0.9656], ["Ca", 0.2936, 0.0382, 0.9429], ["O", 0.249, 0.2684, 0.895], ["Ca", 0.1408, 0.9156, 0.7513], ["Ca", 0.5565, 0.7158, 0.9333], ["Ta", 0.5957, 0.7981, 0.6825], ["Ca", 0.4646, 0.1915, 0.6284], ["Ca", 0.2132, 0.6923, 0.9392]]}, "structure_after_r2scan": {"lattice_angstrom": [[9.567, 5.524, 0.0], [-9.567, 5.524, 0.0], [0.0, 0.0, 49.317]], "sites_fractional": [["Ga", 0.9928, 0.4945, 0.5673], ["Ga", 0.1737, 0.833, 0.5605], ["Ga", 0.9889, 0.9921, 0.5692], ["Ga", 0.1712, 0.3392, 0.5723], ["Ga", 0.3427, 0.6668, 0.5726], ["Ga", 0.3175, 0.1567, 0.5708], ["Ga", 0.5057, 0.5034, 0.5726], ["Ga", 0.6704, 0.8352, 0.5625], ["Ga", 0.5087, 0.0074, 0.5724], ["Ga", 0.6651, 0.3345, 0.5672], ["Ga", 0.8395, 0.6631, 0.5695], ["Ga", 0.8412, 0.1705, 0.5698], ["N", 0.1703, 0.6627, 0.557], ["N", 0.3407, 0.002, 0.5559], ["N", 0.1569, 0.1642, 0.557], ["N", 0.3401, 0.5029, 0.5572], ["N", 0.502, 0.837, 0.5572], ["N", 0.491, 0.3287, 0.5575], ["N", 0.6738, 0.6682, 0.5563], ["N", 0.8326, 0.0017, 0.554], ["N", 0.6715, 0.169, 0.5565], ["N", 0.8311, 0.4989, 0.5539], ["N", 0.0041, 0.8316, 0.5554], ["N", 0.0064, 0.3364, 0.5557], ["Ga", 0.1673, 0.6632, 0.5161], ["Ga", 0.3375, 0.0038, 0.5159], ["Ga", 0.1654, 0.1676, 0.5174], ["Ga", 0.334, 0.4996, 0.5178], ["Ga", 0.4982, 0.834, 0.5167], ["Ga", 0.4979, 0.3331, 0.5175], ["Ga", 0.6668, 0.6645, 0.5162], ["Ga", 0.8346, 0.0021, 0.5152], ["Ga", 0.6679, 0.1668, 0.517], ["Ga", 0.8328, 0.4997, 0.5154], ["Ga", 0.9984, 0.8333, 0.5156], ["Ga", 0.0015, 0.3329, 0.5167], ["N", 0.0, 0.5, 0.5033], ["N", 0.1667, 0.8333, 0.5033], ["N", 0.0, 0.0, 0.5033], ["N", 0.1667, 0.3333, 0.5033], ["N", 0.3333, 0.6667, 0.5033], ["N", 0.3333, 0.1667, 0.5033], ["N", 0.5, 0.5, 0.5033], ["N", 0.6667, 0.8333, 0.5033], ["N", 0.5, 0.0, 0.5033], ["N", 0.6667, 0.3333, 0.5033], ["N", 0.8333, 0.6667, 0.5033], ["N", 0.8333, 0.1667, 0.5033], ["Ga", 0.0, 0.5, 0.4636], ["Ga", 0.1667, 0.8333, 0.4636], ["Ga", 0.0, 0.0, 0.4636], ["Ga", 0.1667, 0.3333, 0.4636], ["Ga", 0.3333, 0.6667, 0.4636], ["Ga", 0.3333, 0.1667, 0.4636], ["Ga", 0.5, 0.5, 0.4636], ["Ga", 0.6667, 0.8333, 0.4636], ["Ga", 0.5, 0.0, 0.4636], ["Ga", 0.6667, 0.3333, 0.4636], ["Ga", 0.8333, 0.6667, 0.4636], ["Ga", 0.8333, 0.1667, 0.4636], ["N", 0.1667, 0.6667, 0.4506], ["N", 0.3333, 1.0, 0.4506], ["N", 0.1667, 0.1667, 0.4506], ["N", 0.3333, 0.5, 0.4506], ["N", 0.5, 0.8333, 0.4506], ["N", 0.5, 0.3333, 0.4506], ["N", 0.6667, 0.6667, 0.4506], ["N", 0.8333, 1.0, 0.4506], ["N", 0.6667, 0.1667, 0.4506], ["N", 0.8333, 0.5, 0.4506], ["N", 0.0, 0.8333, 0.4506], ["N", 1.0, 0.3333, 0.4506], ["Ga", 0.1667, 0.6667, 0.4109], ["Ga", 0.3333, 1.0, 0.4109], ["Ga", 0.1667, 0.1667, 0.4109], ["Ga", 0.3333, 0.5, 0.4109], ["Ga", 0.5, 0.8333, 0.4109], ["Ga", 0.5, 0.3333, 0.4109], ["Ga", 0.6667, 0.6667, 0.4109], ["Ga", 0.8333, 1.0, 0.4109], ["Ga", 0.6667, 0.1667, 0.4109], ["Ga", 0.8333, 0.5, 0.4109], ["Ga", 0.0, 0.8333, 0.4109], ["Ga", 1.0, 0.3333, 0.4109], ["N", 0.0, 0.5, 0.398], ["N", 0.1667, 0.8333, 0.398], ["N", 0.0, 0.0, 0.398], ["N", 0.1667, 0.3333, 0.398], ["N", 0.3333, 0.6667, 0.398], ["N", 0.3333, 0.1667, 0.398], ["N", 0.5, 0.5, 0.398], ["N", 0.6667, 0.8333, 0.398], ["N", 0.5, 0.0, 0.398], ["N", 0.6667, 0.3333, 0.398], ["N", 0.8333, 0.6667, 0.398], ["N", 0.8333, 0.1667, 0.398], ["Ga", 0.0, 0.5, 0.3583], ["Ga", 0.1667, 0.8333, 0.3583], ["Ga", 0.0, 0.0, 0.3583], ["Ga", 0.1667, 0.3333, 0.3583], ["Ga", 0.3333, 0.6667, 0.3583], ["Ga", 0.3333, 0.1667, 0.3583], ["Ga", 0.5, 0.5, 0.3583], ["Ga", 0.6667, 0.8333, 0.3583], ["Ga", 0.5, 0.0, 0.3583], ["Ga", 0.6667, 0.3333, 0.3583], ["Ga", 0.8333, 0.6667, 0.3583], ["Ga", 0.8333, 0.1667, 0.3583], ["N", 0.1667, 0.6667, 0.3453], ["N", 0.3333, 1.0, 0.3453], ["N", 0.1667, 0.1667, 0.3453], ["N", 0.3333, 0.5, 0.3453], ["N", 0.5, 0.8333, 0.3453], ["N", 0.5, 0.3333, 0.3453], ["N", 0.6667, 0.6667, 0.3453], ["N", 0.8333, 1.0, 0.3453], ["N", 0.6667, 0.1667, 0.3453], ["N", 0.8333, 0.5, 0.3453], ["N", 0.0, 0.8333, 0.3453], ["N", 1.0, 0.3333, 0.3453], ["H", 0.3333, 1.0, 0.3246], ["H", 0.1667, 0.1667, 0.3246], ["H", 0.3333, 0.5, 0.3246], ["H", 0.5, 0.8333, 0.3246], ["H", 0.6667, 0.6667, 0.3246], ["H", 0.6667, 0.1667, 0.3246], ["H", 0.8333, 0.5, 0.3246], ["H", 0.0, 0.8333, 0.3246], ["H", 1.0, 0.3333, 0.3246], ["Ga", 0.0041, 0.5039, 0.9974], ["Ga", 0.1621, 0.8327, 0.9988], ["Ga", 0.9968, 0.9999, 0.9989], ["Ga", 0.1655, 0.3315, 0.0068], ["Ga", 0.3388, 0.6694, 0.997], ["Ga", 0.3308, 0.1753, 0.0003], ["Ga", 0.5047, 0.4999, 0.9974], ["Ga", 0.6707, 0.8338, 0.9996], ["Ga", 0.4919, 0.9994, 0.9978], ["Ga", 0.663, 0.3312, 0.0019], ["Ga", 0.8284, 0.6571, 0.0006], ["Ga", 0.8289, 0.1687, 0.0022], ["N", 0.1715, 0.6698, 0.012], ["N", 0.3274, 0.003, 0.0124], ["N", 0.1587, 0.1621, 0.0146], ["N", 0.3359, 0.4995, 0.0116], ["N", 0.5032, 0.8367, 0.0117], ["N", 0.4993, 0.3368, 0.0139], ["N", 0.6654, 0.6652, 0.0128], ["N", 0.8338, 0.0036, 0.0132], ["N", 0.6609, 0.1633, 0.0133], ["N", 0.8355, 0.4954, 0.0135], ["N", 0.9932, 0.8309, 0.0121], ["N", 0.9988, 0.3346, 0.013], ["Ga", 0.1678, 0.6675, 0.0515], ["Ga", 0.3325, 0.0, 0.0518], ["Ga", 0.1655, 0.1641, 0.0537], ["Ga", 0.3364, 0.5026, 0.0524], ["Ga", 0.5006, 0.8345, 0.0515], ["Ga", 0.4997, 0.3343, 0.0528], ["Ga", 0.6664, 0.6663, 0.0523], ["Ga", 0.8336, 0.9999, 0.0526], ["Ga", 0.6645, 0.1654, 0.0527], ["Ga", 0.8342, 0.4996, 0.0526], ["Ga", 0.9994, 0.833, 0.052], ["Ga", 0.9984, 0.3343, 0.0532], ["N", 0.0, 0.5, 0.0656], ["N", 0.1667, 0.8333, 0.0656], ["N", 0.0, 0.0, 0.0656], ["N", 0.1667, 0.3333, 0.0656], ["N", 0.3333, 0.6667, 0.0656], ["N", 0.3333, 0.1667, 0.0656], ["N", 0.5, 0.5, 0.0656], ["N", 0.6667, 0.8333, 0.0656], ["N", 0.5, 0.0, 0.0656], ["N", 0.6667, 0.3333, 0.0656], ["N", 0.8333, 0.6667, 0.0656], ["N", 0.8333, 0.1667, 0.0656], ["Ga", 0.0, 0.5, 0.1053], ["Ga", 0.1667, 0.8333, 0.1053], ["Ga", 0.0, 0.0, 0.1053], ["Ga", 0.1667, 0.3333, 0.1053], ["Ga", 0.3333, 0.6667, 0.1053], ["Ga", 0.3333, 0.1667, 0.1053], ["Ga", 0.5, 0.5, 0.1053], ["Ga", 0.6667, 0.8333, 0.1053], ["Ga", 0.5, 0.0, 0.1053], ["Ga", 0.6667, 0.3333, 0.1053], ["Ga", 0.8333, 0.6667, 0.1053], ["Ga", 0.8333, 0.1667, 0.1053], ["N", 0.1667, 0.6667, 0.1183], ["N", 0.3333, 1.0, 0.1183], ["N", 0.1667, 0.1667, 0.1183], ["N", 0.3333, 0.5, 0.1183], ["N", 0.5, 0.8333, 0.1183], ["N", 0.5, 0.3333, 0.1183], ["N", 0.6667, 0.6667, 0.1183], ["N", 0.8333, 1.0, 0.1183], ["N", 0.6667, 0.1667, 0.1183], ["N", 0.8333, 0.5, 0.1183], ["N", 0.0, 0.8333, 0.1183], ["N", 1.0, 0.3333, 0.1183], ["Ga", 0.1667, 0.6667, 0.158], ["Ga", 0.3333, 1.0, 0.158], ["Ga", 0.1667, 0.1667, 0.158], ["Ga", 0.3333, 0.5, 0.158], ["Ga", 0.5, 0.8333, 0.158], ["Ga", 0.5, 0.3333, 0.158], ["Ga", 0.6667, 0.6667, 0.158], ["Ga", 0.8333, 1.0, 0.158], ["Ga", 0.6667, 0.1667, 0.158], ["Ga", 0.8333, 0.5, 0.158], ["Ga", 0.0, 0.8333, 0.158], ["Ga", 1.0, 0.3333, 0.158], ["N", 0.0, 0.5, 0.171], ["N", 0.1667, 0.8333, 0.171], ["N", 0.0, 0.0, 0.171], ["N", 0.1667, 0.3333, 0.171], ["N", 0.3333, 0.6667, 0.171], ["N", 0.3333, 0.1667, 0.171], ["N", 0.5, 0.5, 0.171], ["N", 0.6667, 0.8333, 0.171], ["N", 0.5, 0.0, 0.171], ["N", 0.6667, 0.3333, 0.171], ["N", 0.8333, 0.6667, 0.171], ["N", 0.8333, 0.1667, 0.171], ["Ga", 0.0, 0.5, 0.2107], ["Ga", 0.1667, 0.8333, 0.2107], ["Ga", 0.0, 0.0, 0.2107], ["Ga", 0.1667, 0.3333, 0.2107], ["Ga", 0.3333, 0.6667, 0.2107], ["Ga", 0.3333, 0.1667, 0.2107], ["Ga", 0.5, 0.5, 0.2107], ["Ga", 0.6667, 0.8333, 0.2107], ["Ga", 0.5, 0.0, 0.2107], ["Ga", 0.6667, 0.3333, 0.2107], ["Ga", 0.8333, 0.6667, 0.2107], ["Ga", 0.8333, 0.1667, 0.2107], ["N", 0.1667, 0.6667, 0.2236], ["N", 0.3333, 1.0, 0.2236], ["N", 0.1667, 0.1667, 0.2236], ["N", 0.3333, 0.5, 0.2236], ["N", 0.5, 0.8333, 0.2236], ["N", 0.5, 0.3333, 0.2236], ["N", 0.6667, 0.6667, 0.2236], ["N", 0.8333, 1.0, 0.2236], ["N", 0.6667, 0.1667, 0.2236], ["N", 0.8333, 0.5, 0.2236], ["N", 0.0, 0.8333, 0.2236], ["N", 1.0, 0.3333, 0.2236], ["H", 0.3333, 1.0, 0.2443], ["H", 0.1667, 0.1667, 0.2443], ["H", 0.3333, 0.5, 0.2443], ["H", 0.5, 0.8333, 0.2443], ["H", 0.6667, 0.6667, 0.2443], ["H", 0.6667, 0.1667, 0.2443], ["H", 0.8333, 0.5, 0.2443], ["H", 0.0, 0.8333, 0.2443], ["H", 1.0, 0.3333, 0.2443], ["O", 0.6831, 0.2968, 0.6519], ["Ta", 0.5351, 0.5778, 0.7733], ["O", 0.9276, 0.4274, 0.7081], ["Ca", 0.0457, 0.1359, 0.6266], ["O", 0.4366, 0.2221, 0.8578], ["O", 0.477, 0.8539, 0.8106], ["Ta", 0.0339, 0.5683, 0.7338], ["Ca", 0.6289, 0.1515, 0.9351], ["O", 0.8715, 0.1584, 0.6049], ["Ca", 0.4083, 0.8523, 0.6393], ["Ta", 0.0637, 0.0548, 0.7934], ["O", 0.7682, 0.3904, 0.9195], ["Ca", 0.8604, 0.6444, 0.8012], ["Ca", 0.1624, 0.2645, 0.7492], ["O", 0.9884, 0.01, 0.9608], ["O", 0.5978, 0.449, 0.7861], ["O", 0.0355, 0.2176, 0.7891], ["Ca", 0.0333, 0.5375, 0.847], ["Ta", 0.7804, 0.6856, 0.8758], ["Ca", 0.4935, 0.6981, 0.8413], ["O", 0.5463, 0.5465, 0.6082], ["O", 0.8365, 0.4342, 0.8206], ["O", 0.5067, 0.3391, 0.9162], ["Ca", 0.4711, 0.2661, 0.7605], ["O", 0.0414, 0.8716, 0.7932], ["Ca", 0.9445, 0.8024, 0.9409], ["O", 0.9709, 0.8621, 0.8923], ["O", 0.536, 0.27, 0.7139], ["O", 0.9942, 0.016, 0.7541], ["Ta", 0.6786, 0.4669, 0.9397], ["O", 0.5194, 0.0299, 0.6094], ["Ca", 0.2937, 0.048, 0.8302], ["O", 0.1906, 0.48, 0.9177], ["Ca", 0.7321, 0.1225, 0.6368], ["O", 0.0785, 0.7431, 0.7209], ["O", 0.0517, 0.9609, 0.6605], ["O", 0.2474, 0.1426, 0.78], ["O", 0.941, 0.1826, 0.6638], ["O", 0.1914, 0.3571, 0.6093], ["O", 0.9264, 0.9282, 0.6035], ["O", 0.0737, 0.2833, 0.7112], ["O", 0.9468, 0.439, 0.6553], ["O", 0.1975, 0.8427, 0.8487], ["O", 0.7225, 0.846, 0.9634], ["O", 0.8179, 0.1709, 0.9632], ["Ta", 0.1074, 0.8036, 0.8818], ["Ca", 0.7468, 0.9023, 0.7529], ["Ca", 0.2008, 0.3665, 0.8215], ["O", 0.9601, 0.4767, 0.6038], ["Ta", 0.8347, 0.0341, 0.9436], ["O", 0.9536, 0.1523, 0.9163], ["Ta", 0.2577, 0.4812, 0.8827], ["O", 0.4377, 0.7917, 0.6908], ["Ca", 0.3809, 0.4736, 0.6387], ["O", 0.2238, 0.0839, 0.7135], ["O", 0.9303, 0.5373, 0.7642], ["O", 0.4668, 0.0108, 0.9617], ["O", 0.3754, 0.4477, 0.8527], ["O", 0.7924, 0.5791, 0.6549], ["O", 0.2065, 0.4734, 0.6695], ["O", 0.6387, 0.4977, 0.8653], ["Ca", 0.9921, 0.047, 0.696], ["Ca", 0.7277, 0.4242, 0.6885], ["O", 0.0876, 0.3537, 0.8631], ["O", 0.5322, 0.5104, 0.9597], ["Ca", 0.321, 0.3775, 0.9385], ["O", 0.0318, 0.5027, 0.9617], ["O", 0.5254, 0.6991, 0.7459], ["O", 0.6379, 0.3205, 0.9651], ["O", 0.263, 0.0991, 0.6058], ["Ca", 0.618, 0.3518, 0.8276], ["O", 0.0512, 0.6263, 0.8948], ["Ta", 0.3821, 0.1761, 0.6909], ["O", 0.7169, 0.7267, 0.7825], ["Ta", 0.0237, 0.3561, 0.6809], ["O", 0.6741, 0.9652, 0.9224], ["O", 0.6824, 0.0595, 0.7695], ["O", 0.8636, 0.6483, 0.6061], ["Ta", 0.4466, 0.363, 0.8806], ["O", 0.7395, 0.643, 0.9146], ["O", 0.4431, 0.5366, 0.9006], ["Ca", 0.0407, 0.1252, 0.877], ["O", 0.3847, 0.2959, 0.6646], ["O", 0.5521, 0.622, 0.678], ["O", 0.1909, 0.5581, 0.7425], ["O", 0.1091, 0.1003, 0.8311], ["O", 0.707, 0.7841, 0.8608], ["Ca", 0.9632, 0.3764, 0.9254], ["O", 0.9139, 0.6836, 0.8524], ["Ca", 0.1468, 0.5504, 0.6286], ["Ca", 0.2882, 0.6708, 0.7847], ["Ta", 0.8166, 0.4664, 0.629], ["O", 0.3688, 0.6684, 0.9609], ["O", 0.4122, 0.5686, 0.7999], ["O", 0.5017, 0.1439, 0.8019], ["Ta", 0.5122, 0.9944, 0.7864], ["O", 0.3519, 0.9078, 0.7648], ["O", 0.8151, 0.6103, 0.9639], ["Ca", 0.9185, 0.3498, 0.7912], ["O", 0.7612, 0.9091, 0.7065], ["O", 0.6665, 0.3553, 0.604], ["O", 0.6489, 0.8853, 0.6485], ["O", 0.2966, 0.6434, 0.8654], ["O", 0.389, 0.0408, 0.67], ["Ca", 0.7384, 0.7246, 0.6292], ["O", 0.1405, 0.831, 0.9619], ["O", 0.3558, 0.6788, 0.6093], ["O", 0.1228, 0.5079, 0.808], ["O", 0.1793, 0.7627, 0.6419], ["O", 0.4009, 0.4206, 0.7478], ["O", 0.2435, 0.9061, 0.9069], ["Ca", 0.0829, 0.8736, 0.6212], ["Ca", 0.3667, 0.5622, 0.714], ["Ca", 0.157, 0.8517, 0.6795], ["O", 0.3007, 0.2116, 0.9659], ["Ca", 0.2954, 0.0371, 0.9441], ["O", 0.2535, 0.2724, 0.8936], ["Ca", 0.1557, 0.9261, 0.7512], ["Ca", 0.5511, 0.7137, 0.9341], ["Ta", 0.6074, 0.8085, 0.6832], ["Ca", 0.4702, 0.1948, 0.6284], ["Ca", 0.2027, 0.6858, 0.9383]]}, "definitions": "The barrier for holes is the channel's valence edge less the insulator's, and that for electrons is the insulator's conduction edge less the channel's. By our own rule, the glass's valence edge passes over one filled level for every 20 anions, which in oxides usually puts it 0.2 to 0.7 eV under the highest, and with nitrogen can put it further. Its conduction edge passes over up to as many empty levels that are spread over fewer than ten atoms.", "run_times": ["r²SCAN and HSE06 on the channel's crystal (4 atoms): 11 s on 16 vCPUs (Intel Xeon).", "melt, quench and vibrations of the glass with PET-MAD, 6 runs (98 atoms): 1,698 to 3,308 s each on 4 vCPUs (AMD EPYC).", "r²SCAN relaxation of the glass in the DFT code, 6 runs (98 atoms): 259 to 681 s each on 16 vCPUs (Intel Xeon).", "levels of the glass in the DFT code, once with HSE06 and twice with dielectric-dependent PBE0, 6 runs (98 atoms): 343 to 1,263 s each on 16 vCPUs (Intel Xeon).", "melt and quench of the insulator on the channel with PET-MAD, 10 runs (290 atoms): 857 to 1,846 s each on 16 vCPUs (AMD EPYC, Intel Xeon).", "r²SCAN relaxation of the stack in the DFT code, 10 runs (380 atoms): 488 to 1,270 s each on 16 vCPUs (Intel Xeon)."]}